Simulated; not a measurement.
{"formula": "LiCl", "space_group": "Fm-3m", "property": "the gap and the moments in a hybrid functional", "method": {"name": "a hybrid functional, starting from the crystal as relaxed in r²SCAN", "program": "dft", "settings": {"hybrid": "r2SCAN0"}, "run_in": "r²SCAN0", "as_run": ["The DFT code calculated the crystal as relaxed in r²SCAN, with no atom moved, in r²SCAN0, which has 25% exact exchange at every range, with the rest of exchange and correlation from r²SCAN."], "in_general": "Bands and any moments are made self-consistent in the hybrid from the ground state's magnetic order, with atoms held and without spin–orbit coupling. The less a crystal screens, the more exact exchange it needs. In our tests against 125 nonmagnetic solids' measured gaps, HSE06 was mostly nearer where PBE0 gave under 5 eV, which averaged 0.5 too wide. PBE0 was nearer above. Beyond 6.5 eV both fell short. The DFT code gives the levels and the moments, and our own scripts find the band edges among them."}, "notes": ["The DFT code calculated the crystal as relaxed in r²SCAN, with no atom moved, in r²SCAN0, which has 25% exact exchange at every range, with the rest of exchange and correlation from r²SCAN."], "structure": {"cell": {"a": 5.113}, "sites": [["Li", "4a", 0, 0, 0], ["Cl", "4b", 0.5, 0.5, 0.5]], "relaxed_in": "r²SCAN", "starting_structure": "a measured one from the Crystallography Open Database"}, "values": {"band_gap_by_r²SCAN0_in_eV": 9.05}, "notes_on_the_results": {"notes": ["Band gap (r²SCAN0): 9.05 eV, direct, at Γ. r²SCAN's own gap is 7.29 eV, and direct."]}, "run_times": {"this_calculation": ["r²SCAN0 single point with band energies (2 atoms, 5×5×5 k-mesh, bands at 2 k-points): 17 s on 16 vCPUs (Intel Xeon)."]}}